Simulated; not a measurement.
{"material": "perovskite BaTiO₃ with 1 K for Ba and 1 Nb for Ti in 8 formula units, with its cations in a quasi-random order, stress-free", "wanted": "its permittivity, soft modes and gap, as a capacitor's dielectric", "series": ["perovskite ATiO₃ with 1 K for A and 1 Nb for Ti in 8 formula units, with its cations in a quasi-random order, stress-free: A changes", "perovskite BaTiO₃ with 1 K for Ba and 1 M for Ti in 8 formula units, with its cations in a quasi-random order, stress-free: M changes", "perovskite BaTiO₃ with 1 K for Ba in 8 formula units, made neutral, with its cations in a quasi-random order, stress-free: what makes it neutral changes", "perovskite BaTiO₃ with n times 1 K for Ba and 1 Nb for Ti, with its cations in a quasi-random order, stress-free: the share changes", "perovskite BaTiO₃ with 1 M for Ba and 1 Nb for Ti in 8 formula units, with its cations in a quasi-random order, stress-free: M changes"], "method": "Plane-wave PAW DFT in VASP 6.6.1 (a patched build, r10), at 0 K and without spin, in a neutral periodic cell, Ba₇KTi₇NbO₂₄. It has a cutoff of 600 eV, mostly the GW potentials, a correction for Pulay stress, and 8 k-points, moved a quarter of a step off Γ. Its cations' order is the one in that cell whose pair correlations are nearest to a random alloy's. The learned potential PET-MAD searched for distortions from 34 shaken starts, and PBEsol relaxed its lowest 3 minima and went on from the lowest. Each functional relaxed the atoms and the lattice itself, and went on downhill wherever a vibration at Γ was unstable, alone or with a strain, whose stiffness was taken from the learned potential. So only distortions with this cell's period were tried. Force constants are by central differences: along all 117 directions in PBEsol, and along the soft and polar ones (10 in r²SCAN+rVV10 and 15 in the LDA) in the others, with PBEsol's between the rest. Optical permittivities and Born charges are by perturbation theory, which VASP doesn't have for meta-GGAs. So each permittivity that is labelled r²SCAN+rVV10 has that functional's structure and forces, but PBEsol's optical part and Born charges on that structure. For fields of 1 MV/cm, the atoms are relaxed at fixed strain under the field's forces on their zero-field Born charges, with the symmetry that the field leaves. Gaps are on a finer mesh through Γ. A hybrid's is for the r²SCAN+rVV10 structure, as PBEsol's gap there plus the hybrid's change from it on a coarse mesh. The dielectric-dependent hybrid is PBE0 with its share of exact exchange set to 1 over PBEsol's mean optical permittivity there.", "definitions": "Permittivities are relative and at fixed strain, for one domain with classical ions at 0 K, and have no part from moving walls, hopping defects or carriers. a, b and c are the conventional axes of the ideal perovskite structure, as this cell deforms them. Where it shears them, values along a, b and c are along the three perpendicular directions that lie nearest to them. A mean is a third of the trace. A numerical range is for every force constant being 0.1 eV/Å² stiffer or softer, and a permittivity is given as over a value where a direction that carries a dipole is too flat to resolve. The permittivity between two fields is the change in electric displacement over the change in field, each applied to the relaxed cell. An axis's soft mode is the lowest transverse vibration that gives at least a tenth of the ions' permittivity along it, or else the one that gives most. Where several give about a tenth, a slight change in the forces can change which that is. A negative frequency is an imaginary one. A polar distortion is one that allows a polarisation which the ions on their ideal sites wouldn't, and may be only a dopant's off-centring. Shifts are from the nearest ideal sites, less the anions' mean shift. Their polarisation has no part from the electrons, and includes that of the atoms that move around a dopant or vacancy, which isn't ferroelectricity. Space groups hold within 0.012 Å, and coordinations are Hoppe's effective ones. A cell's framework is the bonds of the cations on Ti's sites, up to 1.3 times each one's mean length. The cell counts as its phase while it keeps most of the ideal framework's bonds, gains few others, and keeps roughly its shape, so it may be tilted, distorted, or rebuilt around a dopant.", "known_errors": ["Against measurements, where the first method is judged by marks that were set beforehand. In these checks alone, a cell with any polar distortion counts as having a 1/ε of 0, since none of the measured crystals is ferroelectric.", "1/ε of titanates and KTaO₃ at room temperature, in r²SCAN+rVV10, PBEsol and the LDA: 5 values are off by a mean 46%, 61% and 32%, or with signs −43%, −61% and −12% (mark 20%). That misses. Scored again afterwards, with each polar cell's own permittivity: 5 values are off by a mean 36%, 42% and 32%, or with signs −33%, −41% and −12%.", "1/ε of rutile, titanates and BaZrO₃ under 50 K, in r²SCAN+rVV10, PBEsol and the LDA: 6 values are off by a mean 32%, 49% and 31%, or with signs −27%, −49% and −2.7% (mark 20%). That misses.", "1/ε between undoped oxides or their axes, in r²SCAN+rVV10, PBEsol and the LDA: 20 changes are off by 23%, 24% and 26% of their mean size (mark 50%); the sign is right in 20, 20 and 20 of 20 (mark 80%). That passes. Scored again afterwards, with each polar cell's own permittivity: 20 changes are off by 24%, 26% and 26% of their mean size; the sign is right in 20, 19 and 20 of 20.", "1/ε with doping or alloying, in rutile, perovskites and MgO, where Al in rutile has only a sign, in r²SCAN+rVV10, PBEsol and the LDA: 7 changes are off by 132%, 122% and 136% of their mean size (mark 50%); the sign is right in 8, 5 and 7 of 10 (mark 80%). That misses. Scored again afterwards, with each polar cell's own permittivity: 7 changes are off by 62%, 72% and 63% of their mean size; the sign is right in 8, 6 and 7 of 10.", "Whether a crystal, alloy or strained film is ferroelectric when cold, in r²SCAN+rVV10, PBEsol and the LDA: it's right in 17, 15 and 17 of 19 (mark 80%). That passes.", "SrTiO₃'s permittivity between ±1 MV/cm at room temperature, from a fit that is probably extrapolated, and which of two directions in rutile a field lowers more, in r²SCAN+rVV10, PBEsol and the LDA: 1 value is off by 39%, 54% and 17%, or with signs 39%, 54% and 17% (mark 30%); the sign is right in 1, 1 and 1 of 1 (mark 100%). That misses.", "Undoped oxides' soft modes at room temperature, in r²SCAN+rVV10, PBEsol and the LDA: 11 values are off by a mean 17%, 27% and 15%, or with signs −14%, −27% and −9% (mark 15%). That misses.", "Undoped oxides' lattice constants at room temperature, in r²SCAN+rVV10, PBEsol and the LDA: 12 values are off by a mean 0.2%, 0.3% and 1.2%, or with signs −0.2%, −0.3% and −1.2% (mark 0.5%). That passes.", "Undoped oxides' optical permittivity, which for the first method is PBEsol's on its structure, in r²SCAN+rVV10, PBEsol and the LDA: 7 values are off by a mean 15%, 16% and 15%, or with signs 15%, 16% and 15% (mark 10%). That misses.", "Undoped oxides' gaps, mostly optical ones, in HSE06, the dielectric-dependent hybrid, r²SCAN+rVV10, PBEsol and the LDA: 18 values are off by a mean 8%, 6%, 29%, 42% and 40%, or with signs −2.6%, 3.0%, −29%, −42% and −40% (mark 10%); 11 changes are off by 38%, 20%, 38%, 48% and 43% of their mean size (mark 50%); the sign is right in 10, 11, 10, 9 and 10 of 11 (mark 80%). That passes.", "A ferroelectric cell's permittivity is that of one frozen domain. So a dopant or strain that makes it more polar can lower it here, and yet raise it at room temperature, by bringing the Curie point nearer. No such permittivity has a check against measurements.", "A finer k-mesh moved a soft mode's force constant by up to 0.1 eV/Å² in rutile, anatase and SrTiO₃, which is about 3% of a permittivity of 100, and 30% of one of 1,000. Equivalent axes can differ by as much. Four cases were repeated whole on finer meshes, which moved their gaps by under 1%.", "In the first 63 repeats in Quantum ESPRESSO, with other potentials, PBEsol's 1/ε differed by a median 3%. Soft crystals differed more: KTaO₃'s permittivity was about 330 here and 2,500 there, and BaO's 109 and 75.", "A doped cell is one arrangement, and not an average over them. So the arrangement, and the cell's shape, can decide the sign of a change, and of a trend with the share.", "The learned potential slightly favours polar forms. Of the first 135 cells that were searched again from another seed, two ended lower, by 1 and 4 meV per formula unit. "], "doubts": ["Some of these results are doubtful; see the notes after them."], "static_permittivity_along_a_b_c": {"r²SCAN+rVV10": [50.2, 65.7, 65.7], "PBEsol": [55.6, 68.2, 68.2], "LDA": [76.8, 77.8, 77.8]}, "mean_static_permittivity": {"r²SCAN+rVV10": 60.5, "PBEsol": 64.0, "LDA": 77.5}, "principal_static_permittivities": {"r²SCAN+rVV10": [39.7, 66.5, 75.4], "PBEsol": [43.4, 70.2, 78.4], "LDA": [53.9, 88.0, 90.5]}, "optical_permittivity_along_a_b_c": {"PBEsol on the r²SCAN+rVV10 structure": [5.84, 5.9, 5.9], "PBEsol": [5.9, 5.95, 5.95], "LDA": [6.16, 6.18, 6.18]}, "along c (the most polarisable axis in PBEsol)": {"static_permittivity's_numerical_range": {"r²SCAN+rVV10": [63.8, 67.8], "PBEsol": [66.2, 70.3], "LDA": [75.7, 80.1]}, "permittivity_between_fields_of_±1_MV_per_cm": {"r²SCAN+rVV10": 71.1, "PBEsol": 74.0, "LDA": 246}, "polarisation_gained_in_each_field_uC_per_cm2": {"r²SCAN+rVV10": [7.86, 4.56], "PBEsol": [8.08, 4.84], "LDA": [37.92, 5.53]}, "energy_stored_in_each_field_J_per_cm3": {"r²SCAN+rVV10": [4.15, 2.13], "PBEsol": [4.37, 2.27], "LDA": [3.23, 2.57]}}, "soft_mode_along_a_b_c_per_cm": {"r²SCAN+rVV10": [175, 125, 125], "PBEsol": [166, 125, 125], "LDA": [153, 162, 162]}, "its_share_of_the_ions'_permittivity": {"r²SCAN+rVV10": [0.17, 0.16, 0.16], "PBEsol": [0.22, 0.18, 0.18], "LDA": [0.22, 0.16, 0.16]}, "the_cell's_lowest_and_highest_optical_vibration_per_cm": {"PBEsol": [96, 797]}, "gap_eV": {"r²SCAN+rVV10": 2.52, "PBEsol": 2.11, "LDA": 1.98, "HSE06": 3.59, "dielectric-dependent hybrid": 3.63}, "dielectric-dependent_hybrid's_share_of_exact_exchange": 0.17, "space_group": {"r²SCAN+rVV10": "Cm, with a polar distortion", "PBEsol": "Cm, with a polar distortion", "LDA": "Cm, with a polar distortion"}, "a_b_c_A": {"r²SCAN+rVV10": [4.01, 4.006, 4.006], "PBEsol": [3.997, 3.993, 3.993], "LDA": [3.952, 3.953, 3.953]}, "angles_deg": {"r²SCAN+rVV10": [89.9, 89.8, 89.8], "PBEsol": [89.9, 89.8, 89.8], "LDA": [90.0, 89.9, 89.9]}, "volume_per_formula_unit_A3": {"r²SCAN+rVV10": 64.36, "PBEsol": 63.72, "LDA": 61.76}, "mean_polar_shift_of_Ti_along_a_b_c_A": {"r²SCAN+rVV10": [-0.108, -0.106, -0.106], "PBEsol": [-0.104, -0.103, -0.103], "LDA": [-0.077, -0.082, -0.082]}, "polarisation_of_the_ions'_shifts_by_formal_charges_uC_per_cm2": {"r²SCAN+rVV10": 21.8, "PBEsol": 21.4, "LDA": 17.0}, "mean_angle_at_the_anions_that_join_octahedra_deg": {"r²SCAN+rVV10": 172.6, "PBEsol": 172.7, "LDA": 174.2}, "what_explains_them_in_r²SCAN+rVV10": {"by_element": {"Ba": {"mean_bond_A": 2.828, "shortest_bond_A": 2.735, "coordination": 11.9, "largest_shift_A": 0.13, "mean_PBEsol_born_charge_along_a_b_c_e": [2.78, 2.78, 2.78]}, "K": {"mean_bond_A": 2.846, "shortest_bond_A": 2.79, "coordination": 11.9, "largest_shift_A": 0.1, "mean_PBEsol_born_charge_along_a_b_c_e": [1.23, 1.19, 1.19]}, "Ti": {"mean_bond_A": 1.948, "shortest_bond_A": 1.839, "coordination": 5.1, "largest_shift_A": 0.23, "mean_PBEsol_born_charge_along_a_b_c_e": [6.17, 6.24, 6.24]}, "Nb": {"mean_bond_A": 1.992, "shortest_bond_A": 1.923, "coordination": 5.9, "largest_shift_A": 0.1, "mean_PBEsol_born_charge_along_a_b_c_e": [7.77, 8.0, 8.0]}, "O": {"largest_shift_A": 0.05, "mean_PBEsol_born_charge_along_a_b_c_e": [-2.98, -3.02, -3.02]}}, "framework's_bonds": {"ideal": 48, "lost": 0, "new": 0}, "valence_edge": {"over_the_mean_potential_at_the_oxygen_cores_eV": 122.14, "elements'_shares": {"O": 0.99}}, "conduction_edge": {"over_the_mean_potential_at_the_oxygen_cores_eV": 124.66, "elements'_shares": {"Ti": 0.68, "Nb": 0.21, "O": 0.09}}}, "changes": {"from": "perovskite BaTiO₃, stress-free", "1000 over the mean static permittivity": {"r²SCAN+rVV10": -4.0, "PBEsol": -2.3, "LDA": 1.7, "methods_agree_on_the_sign": "no"}, "the permittivity between fields of ±1 MV/cm along the most polarisable axis": {"r²SCAN+rVV10": 17.7, "PBEsol": 7.6, "LDA": -13.0, "methods_agree_on_the_sign": "no"}, "the gap, in eV": {"r²SCAN+rVV10": -0.23, "PBEsol": -0.21, "LDA": -0.15, "HSE06": -0.28, "dielectric-dependent hybrid": -0.25, "methods_agree_on_the_sign": "yes"}}, "r²SCAN+rVV10_structure": {"cell_A": [[8.021, 0.012, 0.012], [0.012, 8.012, 0.008], [0.012, 0.008, 8.012]], "fractional_positions": {"Ba": "0.9940 0.0004 0.9940; 0.9943 0.4950 0.9950; 0.9940 0.4940 0.5004; 0.4999 0.0005 0.9944; 0.5002 0.9998 0.4998; 0.5004 0.4944 0.9944; 0.4999 0.4944 0.5005", "K": "0.9940 0.9992 0.4992", "Ti": "0.2371 0.2450 0.2419; 0.2390 0.2367 0.7367; 0.2371 0.7419 0.7450; 0.7410 0.2362 0.2436; 0.7441 0.2386 0.7386; 0.7445 0.7413 0.2413; 0.7410 0.7436 0.7362", "Nb": "0.2433 0.7500 0.2500", "O": "0.2526 0.2518 0.0092; 0.0082 0.2536 0.2514; 0.2542 0.0018 0.2508; 0.2543 0.2535 0.5059; 0.0065 0.2540 0.7540; 0.2543 0.0059 0.7535; 0.2525 0.7528 0.0034; 0.0035 0.7513 0.2513; 0.2525 0.5034 0.2528; 0.2542 0.7508 0.5018; 0.0082 0.7514 0.7536; 0.2526 0.5092 0.7518; 0.7536 0.2524 0.0076; 0.5079 0.2520 0.2535; 0.7505 0.0057 0.2513; 0.7514 0.2539 0.5061; 0.5077 0.2523 0.7523; 0.7514 0.0061 0.7539; 0.7528 0.7533 0.0093; 0.5026 0.7523 0.2523; 0.7528 0.5093 0.2533; 0.7505 0.7513 0.5057; 0.5079 0.7535 0.7520; 0.7536 0.5076 0.7524"}}, "notes_on_the_results": {"doubts": ["In the LDA a field of 1 MV/cm seems to switch the cell to another polarisation or form, which may even lie slightly lower, so the permittivity between the fields includes that jump, and may not be reversible.", "In r²SCAN+rVV10, PBEsol and the LDA the cell is polar, so its permittivity may be a frozen ferroelectric's, and far from that at room temperature."]}, "run_times": ["a search with the learned potential PET-MAD, 3 runs (20 to 40 atoms): 81 to 199 s each on 16 vCPUs (AMD EPYC).", "PBEsol relaxation in VASP, 4 runs (40 atoms): 359 to 602 s each on 32 vCPUs (AMD EPYC, Intel Xeon).", "PBEsol forces on displaced atoms in VASP, 8 runs (40 atoms): 1,172 to 1,994 s each on 32 vCPUs (AMD EPYC, Intel Xeon).", "r²SCAN+rVV10 relaxation in VASP, 2 runs (40 atoms): 1,627 to 2,137 s each on 32 vCPUs (AMD EPYC).", "PBEsol permittivity and Born charges by perturbation theory in VASP, 2 runs (40 atoms): 2,249 to 3,505 s each on 32 vCPUs (Intel Xeon).", "r²SCAN+rVV10 forces on displaced atoms in VASP, 5 runs (40 atoms): 1,034 to 2,025 s each on 32 vCPUs (AMD EPYC, Intel Xeon).", "r²SCAN+rVV10 relaxation under constant forces in VASP, 3 runs (40 atoms): 1,226 to 2,188 s each on 32 vCPUs (Intel Xeon).", "r²SCAN+rVV10 levels on a fine mesh in VASP (40 atoms): 1,025 s on 32 vCPUs (Intel Xeon).", "PBEsol relaxation under constant forces in VASP, 3 runs (40 atoms): 341 to 1,265 s each on 32 vCPUs (AMD EPYC, Intel Xeon).", "PBEsol levels on a fine mesh in VASP, 2 runs (40 atoms): 622 to 681 s each on 32 vCPUs (AMD EPYC).", "LDA relaxation in VASP (40 atoms): 340 s on 32 vCPUs (Intel Xeon).", "LDA forces on displaced atoms in VASP, 4 runs (40 atoms): 224 to 1,870 s each on 32 vCPUs (AMD EPYC, Intel Xeon).", "LDA permittivity and Born charges by perturbation theory in VASP (40 atoms): 1,872 s on 32 vCPUs (AMD EPYC).", "LDA relaxation under constant forces in VASP, 3 runs (40 atoms): 614 to 1,252 s each on 32 vCPUs (AMD EPYC, Intel Xeon).", "LDA levels on a fine mesh in VASP (40 atoms): 541 s on 32 vCPUs (Intel Xeon).", "HSE06 single point in VASP, 3 runs (20 to 40 atoms): 338 to 1,419 s each on 32 vCPUs (AMD EPYC, Intel Xeon).", "dielectric-dependent hybrid single point in VASP (40 atoms): 2,344 s on 32 vCPUs (AMD EPYC).", "PBEsol relaxation in VASP, 10 runs (20 atoms): 113 to 534 s each on 16 vCPUs (AMD EPYC, Intel Xeon).", "PBEsol forces on displaced atoms in VASP, 4 runs (20 atoms): 677 to 854 s each on 16 vCPUs (AMD EPYC).", "r²SCAN+rVV10 relaxation in VASP, 3 runs (20 atoms): 628 to 1,376 s each on 16 vCPUs (AMD EPYC, Intel Xeon).", "PBEsol permittivity and Born charges by perturbation theory in VASP, 3 runs (20 atoms): 588 to 1,120 s each on 16 vCPUs (AMD EPYC, Intel Xeon).", "r²SCAN+rVV10 forces on displaced atoms in VASP, 4 runs (20 atoms): 716 to 906 s each on 16 vCPUs (AMD EPYC).", "LDA relaxation in VASP, 4 runs (20 atoms): 174 to 500 s each on 16 vCPUs (AMD EPYC, Intel Xeon).", "LDA forces on displaced atoms in VASP, 2 runs (20 atoms): 547 to 559 s each on 16 vCPUs (AMD EPYC).", "PBEsol levels on a fine mesh in VASP, 2 runs (20 atoms): 246 to 291 s each on 16 vCPUs (AMD EPYC).", "r²SCAN+rVV10 relaxation under constant forces in VASP, 2 runs (20 atoms): 735 to 1,046 s each on 16 vCPUs (AMD EPYC).", "PBEsol relaxation under constant forces in VASP, 2 runs (20 atoms): 197 to 232 s each on 16 vCPUs (AMD EPYC).", "LDA permittivity and Born charges by perturbation theory in VASP (20 atoms): 540 s on 16 vCPUs (AMD EPYC).", "LDA relaxation under constant forces in VASP, 2 runs (20 atoms): 206 to 483 s each on 16 vCPUs (AMD EPYC)."]}